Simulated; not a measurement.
{"material": "amorphous SiO₂/largely crystalline HfO₂ with an oxide layer of Mg, at 10.9×10¹⁴ cations/cm²", "family": "thinner and thicker dipole layers between amorphous silica and largely crystalline hafnia", "design": {"dopant": "Mg", "codopant": null, "share": 50, "cations": 12}, "added_cations_1e14_per_cm2": {"Mg": 10.88}, "method": "Learned potentials made this structure. NEP89 quenched the two films, and PET-MAD relaxed them, and then, with every mass set to 25 u, melted the middle of the stack at 5000 K, held it at 3200 K for 4.5 ps, cooled it to 1400 K in 9 ps and then to 100 K, and relaxed it. r²SCAN at 500 eV (PAW, Γ point, dipole correction) then relaxed it for up to 12 steps, towards 0.12 eV/Å. Atoms tagged 0 stayed where the potentials put them, and those tagged 2 moved as one body. The undoped stacks' and crystalline oxides' values were calculated beforehand in the DFT code, with the same PAW files. A threshold shift is the vacuum step of a blank, which is the same stack with a layer of HfO₂, less this stack's. The blank's layer has as many cations as this one. What HSE06 adds to the blank is taken from a blank with eight. No cell was tested for whether bonds still join the silica to the hafnia.", "check_against_measurements": "At this dose the method failed its check. With La, Al and Y, mean shifts from the blank were 0.37 V off, where predicting no shift gives 0.29, though the three came out in the measured order. From the stack with no layer, which wasn't the check's zero, they were 0.20 V off. The measured values were interpolated or scaled from other doses, and the other elements and quantities are unchecked at this one. Measured with Mg alone, in other stacks: −0.2 V (Ritzenthaler et al., ICICDT 2015) and −0.5 V (Sato et al., VLSI Symposium 2008), both at unknown doses.", "limits": "There is no silicon channel, gate metal or fixed charge, and the layer was put at the interface by hand. The potentials have no explicit long-range electrostatics. PET-MAD's energies favour large dipoles more than r²SCAN's do, so it probably exaggerates differences between layers. The slab's free faces can set its gap. The melt's height is fixed by an assumed volume for each oxide, which the added thickness mostly repeats.", "note": "This is one small glass. Its step scatters from glass to glass by 0.6 to 1.2 V, depending on the layer, so only the mean of many is a prediction. A state's shares are as the DFT code divides it among the atoms, and another division would give other shares.", "zero_of_the_shifts": "The blank only adds HfO₂ to HfO₂, which should shift nothing, yet its vacuum step lies 0.41 ± 0.05 V from that of the stack with no layer, for an unknown cause. So the zero of these shifts is unsure by about that much, and those from the blank were mostly more negative than the measured ones.", "threshold_shift_of_all_cells_V": {"mean": -0.498, "standard_error": 0.091, "cells": 128, "mean_from_the_stack_with_no_layer": -0.088}, "r2SCAN": {"vacuum_step_hafnia_less_silica_eV": -1.093, "slab_gap_eV": 4.256, "highest_filled_state_shares": {"O": 0.94, "Si": 0.01, "Hf": 0.02, "Mg": 0.04}, "lowest_empty_state_shares": {"O": 0.49, "Si": 0.01, "Hf": 0.43, "Mg": 0.07}, "threshold_shift_V": 1.0, "largest_force_left_eV_per_angstrom": 0.11, "dopants": {"Mg": {"effective_coordination_number": 4.04, "oxygen_bond_angstrom": 2.016, "share_of_its_oxygens_on_Si": 0.47, "share_of_its_oxygens_on_Hf": 0.62}}, "Si_O_Si_bridges": 39, "oxygens_on_one_Si": 18, "O_O_bonds": 0}, "HSE06_on_that_structure": {"vacuum_step_hafnia_less_silica_eV": -1.212, "slab_gap_eV": 5.274}, "structure_from_the_learned_potentials": {"cell_angstrom": [10.5, 10.5, 29.0], "elements": "O O O O Si O O Si O O O Si O O Si O O Si O O O O O O O O O O Si O Si O Si O O Si O Si O O O O Si O Si O O Si O O Si Si Si O O Si O O O O O Si Si O Si Si O Si Si Si O O O O O O O O O O O Hf Hf O Hf Hf O O O O O O O O O O O O O Hf O Hf O Hf O O O Hf O O O O Hf O O O O O Hf O Hf O Hf Hf Hf Hf Hf Hf Hf Hf O O O Hf Hf O O Hf O O O Hf O Hf O Mg O Mg Mg Mg O Mg O Mg Mg O O O Mg Mg O O O O Mg Mg O Mg", "tags": "101111010100111100110011010010011000100010010101010101110000000101001001112111112221212111222121222222121211122211112212112111112122122222221112111111111111111111111111", "positions_angstrom": [[2.881, 1.225, 14.689], [8.316, 8.392, 5.537], [2.345, 0.992, 11.854], [1.914, 3.812, 14.673], [3.041, 2.743, 15.22], [9.371, 4.255, 12.735], [6.318, 6.711, 5.359], [1.707, 10.007, 11.509], [1.421, 1.264, 5.613], [5.914, 1.17, 10.357], [6.534, 1.057, 6.038], [5.37, 5.598, 6.05], [5.314, 8.89, 10.274], [4.369, 5.326, 9.788], [8.3, 7.365, 11.067], [10.498, 2.147, 11.87], [9.181, 1.003, 5.679], [1.27, 0.757, 8.91], [5.52, 1.508, 12.934], [7.836, 2.275, 11.762], [0.269, 9.429, 5.813], [5.67, 9.144, 5.845], [6.836, 6.605, 11.595], [3.28, 7.552, 9.06], [2.613, 5.385, 7.654], [2.144, 3.72, 11.83], [7.86, 4.992, 8.215], [8.038, 2.604, 7.395], [1.534, 2.322, 11.329], [3.978, 0.631, 5.814], [2.709, 4.539, 6.269], [8.935, 6.216, 10.067], [3.671, 8.648, 10.182], [3.137, 3.019, 6.567], [5.168, 0.045, 8.111], [8.206, 8.943, 8.438], [0.96, 10.104, 10.027], [0.126, 0.5, 6.196], [1.202, 4.577, 5.677], [2.591, 0.856, 7.983], [4.577, 3.29, 15.401], [9.595, 8.329, 7.859], [6.825, 8.054, 6.12], [1.39, 2.176, 9.715], [2.78, 1.459, 6.482], [3.5, 10.279, 9.906], [8.992, 4.563, 5.875], [6.047, 6.575, 13.177], [10.44, 6.802, 5.885], [0.835, 9.706, 12.811], [10.389, 5.257, 6.358], [8.432, 9.084, 17.309], [3.793, 6.082, 8.494], [9.149, 7.638, 12.336], [9.298, 3.69, 10.062], [6.193, 2.164, 11.675], [3.939, 5.173, 5.382], [8.042, 10.459, 7.872], [7.034, 8.044, 7.749], [0.086, 0.824, 7.809], [4.993, 6.322, 7.451], [9.786, 8.22, 6.244], [7.77, 4.099, 6.865], [8.102, 8.659, 10.035], [9.235, 4.966, 9.084], [5.114, 10.47, 9.704], [6.305, 4.276, 6.207], [5.329, 0.082, 6.488], [9.208, 3.102, 11.62], [7.97, 1.132, 6.76], [10.423, 5.112, 7.992], [2.68, 8.634, 11.468], [6.996, 6.897, 19.48], [2.324, 1.519, 19.139], [5.779, 7.055, 23.587], [1.667, 6.799, 19.253], [9.765, 5.225, 17.77], [7.115, 3.73, 19.637], [4.073, 5.168, 18.181], [4.459, 7.094, 19.886], [8.542, 1.804, 21.825], [1.822, 8.801, 23.213], [4.408, 0.052, 22.114], [4.646, 3.407, 20.028], [9.656, 3.554, 22.114], [5.822, 5.343, 19.395], [5.82, 5.299, 21.631], [5.004, 0.054, 19.948], [10.15, 5.19, 15.208], [9.811, 3.535, 20.003], [8.221, 7.05, 23.639], [2.97, 0.052, 23.638], [3.293, 5.302, 21.826], [2.399, 2.797, 16.733], [0.529, 7.054, 23.585], [1.879, 6.152, 16.56], [5.779, 3.551, 23.589], [0.572, 8.8, 21.628], [2.97, 3.551, 23.641], [1.821, 5.301, 23.213], [8.221, 0.051, 23.638], [7.074, 8.801, 23.215], [3.554, 9.006, 14.51], [1.822, 1.8, 23.214], [1.627, 6.403, 13.203], [0.57, 5.302, 21.627], [10.242, 0.066, 19.783], [3.312, 7.138, 18.064], [6.604, 4.962, 17.45], [3.293, 1.803, 21.825], [8.544, 8.801, 21.824], [8.541, 5.303, 21.823], [0.227, 5.416, 19.561], [8.961, 10.203, 16.313], [7.377, 8.106, 16.534], [1.514, 4.064, 18.713], [8.22, 3.553, 23.641], [5.82, 1.794, 21.631], [5.627, 8.629, 15.733], [0.569, 1.793, 21.629], [2.771, 7.129, 14.63], [9.789, 7.119, 20.078], [7.072, 1.8, 23.215], [6.061, 8.622, 19.482], [6.077, 1.877, 19.493], [0.511, 8.65, 19.366], [0.861, 4.282, 16.542], [0.411, 1.912, 19.347], [4.407, 3.553, 22.118], [3.335, 3.236, 18.478], [2.97, 7.051, 23.639], [5.821, 8.8, 21.631], [2.232, 9.05, 18.374], [9.658, 0.053, 22.112], [7.073, 5.302, 23.216], [3.293, 8.802, 21.824], [0.53, 3.554, 23.583], [4.408, 7.054, 22.115], [5.78, 0.053, 23.587], [0.529, 0.052, 23.585], [9.846, 8.271, 17.713], [8.176, 3.827, 17.869], [10.166, 2.554, 17.455], [9.658, 7.052, 22.112], [6.111, 8.032, 13.866], [6.268, 5.163, 10.24], [4.381, 6.844, 16.013], [0.292, 7.875, 13.169], [8.801, 1.496, 16.512], [5.958, 1.959, 16.212], [4.798, 8.73, 17.824], [5.486, 5.1, 15.798], [5.658, 0.099, 15.597], [3.605, 0.004, 18.49], [4.521, 0.316, 13.986], [6.721, 5.489, 14.202], [1.038, 8.214, 15.05], [4.482, 6.122, 12.962], [0.81, 4.652, 13.27], [3.879, 4.661, 11.691], [7.857, 3.123, 15.859], [5.67, 3.675, 11.334], [4.766, 1.811, 17.926], [7.624, 9.559, 18.671], [0.003, 7.038, 16.269], [8.404, 4.515, 14.452], [7.441, 1.836, 17.997], [1.786, 10.014, 14.534]]}, "structure_after_r2SCAN": {"cell_angstrom": [10.5, 10.5, 29.0], "elements": "O O O O Si O O Si O O O Si O O Si O O Si O O O O O O O O O O Si O Si O Si O O Si O Si O O O O Si O Si O O Si O O Si Si Si O O Si O O O O O Si Si O Si Si O Si Si Si O O O O O O O O O O O Hf Hf O Hf Hf O O O O O O O O O O O O O Hf O Hf O Hf O O O Hf O O O O Hf O O O O O Hf O Hf O Hf Hf Hf Hf Hf Hf Hf Hf O O O Hf Hf O O Hf O O O Hf O Hf O Mg O Mg Mg Mg O Mg O Mg Mg O O O Mg Mg O O O O Mg Mg O Mg", "tags": "101111010100111100110011010010011000100010010101010101110000000101001001112111112221212111222121222222121211122211112212112111112122122222221112111111111111111111111111", "positions_angstrom": [[3.011, 1.114, 14.549], [8.316, 8.392, 5.537], [2.346, 1.005, 11.802], [2.046, 3.691, 14.42], [3.202, 2.656, 14.971], [9.4, 4.31, 12.571], [6.318, 6.711, 5.359], [1.702, 10.017, 11.496], [1.421, 1.264, 5.613], [5.942, 1.156, 10.33], [6.534, 1.057, 6.038], [5.37, 5.598, 6.05], [5.321, 8.884, 10.279], [4.374, 5.302, 9.761], [8.33, 7.345, 11.03], [10.504, 2.149, 11.843], [9.181, 1.003, 5.679], [1.27, 0.757, 8.91], [5.569, 1.472, 12.904], [7.857, 2.26, 11.743], [0.269, 9.429, 5.813], [5.67, 9.144, 5.845], [6.87, 6.537, 11.46], [3.286, 7.549, 9.065], [2.613, 5.385, 7.654], [2.155, 3.729, 11.705], [7.86, 4.992, 8.215], [8.038, 2.604, 7.395], [1.532, 2.325, 11.278], [3.978, 0.631, 5.814], [2.709, 4.539, 6.269], [9.031, 6.238, 10.035], [3.678, 8.651, 10.178], [3.137, 3.019, 6.567], [5.168, 0.045, 8.111], [8.206, 8.943, 8.438], [0.96, 10.099, 10.014], [0.126, 0.5, 6.196], [1.202, 4.577, 5.677], [2.591, 0.856, 7.983], [4.721, 3.247, 15.121], [9.595, 8.329, 7.859], [6.825, 8.054, 6.12], [1.362, 2.186, 9.675], [2.78, 1.459, 6.482], [3.515, 10.28, 9.894], [8.992, 4.563, 5.875], [6.114, 6.539, 13.03], [10.44, 6.802, 5.885], [0.83, 9.711, 12.789], [10.389, 5.257, 6.358], [8.714, 9.054, 17.02], [3.793, 6.082, 8.494], [9.149, 7.599, 12.324], [9.265, 3.645, 9.991], [6.22, 2.145, 11.645], [3.939, 5.173, 5.382], [8.042, 10.459, 7.872], [7.034, 8.044, 7.749], [0.086, 0.824, 7.809], [4.993, 6.322, 7.451], [9.786, 8.22, 6.244], [7.77, 4.099, 6.865], [8.12, 8.66, 10.032], [9.235, 4.966, 9.084], [5.129, 10.456, 9.698], [6.305, 4.276, 6.207], [5.329, 0.082, 6.488], [9.213, 3.092, 11.551], [7.97, 1.132, 6.76], [10.423, 5.112, 7.992], [2.684, 8.651, 11.457], [7.26, 6.843, 19.186], [2.597, 1.441, 18.859], [6.079, 6.994, 23.295], [1.925, 6.736, 18.959], [10.018, 5.185, 17.51], [7.378, 3.674, 19.36], [4.35, 5.092, 17.87], [4.729, 7.021, 19.6], [8.841, 1.743, 21.533], [2.121, 8.74, 22.921], [4.708, -0.009, 21.822], [4.917, 3.351, 19.744], [9.955, 3.493, 21.822], [6.091, 5.286, 19.108], [6.12, 5.238, 21.339], [5.269, -0.002, 19.655], [10.324, 5.102, 14.978], [10.066, 3.47, 19.713], [8.521, 6.989, 23.347], [3.269, -0.009, 23.346], [3.592, 5.241, 21.534], [2.617, 2.745, 16.498], [0.828, 6.993, 23.293], [2.105, 6.027, 16.302], [6.079, 3.49, 23.297], [0.871, 8.739, 21.336], [3.269, 3.49, 23.349], [2.121, 5.24, 22.921], [8.52, -0.01, 23.345], [7.373, 8.74, 22.922], [3.656, 8.939, 14.356], [2.121, 1.739, 22.921], [1.716, 6.368, 13.001], [0.869, 5.241, 21.335], [10.517, 0.007, 19.498], [3.568, 7.076, 17.792], [6.876, 4.913, 17.18], [3.592, 1.742, 21.533], [8.843, 8.74, 21.532], [8.841, 5.242, 21.531], [0.493, 5.354, 19.29], [9.298, 10.163, 16.037], [7.674, 8.084, 16.209], [1.771, 3.974, 18.48], [8.52, 3.492, 23.349], [6.119, 1.733, 21.339], [5.862, 8.563, 15.53], [0.869, 1.732, 21.337], [2.917, 7.054, 14.408], [10.07, 7.061, 19.795], [7.372, 1.739, 22.923], [6.337, 8.565, 19.203], [6.349, 1.808, 19.192], [0.788, 8.594, 19.086], [1.08, 4.186, 16.294], [0.688, 1.855, 19.061], [4.706, 3.492, 21.825], [3.6, 3.171, 18.21], [3.269, 6.99, 23.347], [6.12, 8.739, 21.339], [2.495, 8.99, 18.063], [9.958, -0.008, 21.82], [7.372, 5.241, 22.923], [3.592, 8.741, 21.532], [0.829, 3.493, 23.291], [4.707, 6.993, 21.822], [6.079, -0.008, 23.295], [0.828, -0.009, 23.293], [10.088, 8.224, 17.472], [8.428, 3.753, 17.614], [10.404, 2.504, 17.163], [9.958, 6.992, 21.82], [6.222, 8.026, 13.625], [6.271, 5.087, 10.147], [4.57, 6.809, 15.79], [0.348, 7.831, 13.071], [9.035, 1.45, 16.197], [6.155, 1.915, 15.84], [5.063, 8.661, 17.569], [5.589, 5.041, 15.648], [5.838, 0.012, 15.383], [3.872, -0.056, 18.187], [4.602, 0.161, 13.835], [6.797, 5.47, 14.052], [1.17, 8.094, 14.904], [4.529, 6.115, 12.867], [0.854, 4.65, 13.125], [3.881, 4.651, 11.625], [8.034, 3.05, 15.596], [5.672, 3.639, 11.291], [5.047, 1.786, 17.624], [7.867, 9.518, 18.36], [0.161, 6.885, 16.094], [8.505, 4.538, 14.295], [7.751, 1.762, 17.76], [1.859, 9.918, 14.502]]}, "run_times": ["melt and quench of 2 cells with the learned potential PET-MAD, 64 runs (168 atoms): 2,048 to 5,435 s each on 4 vCPUs (AMD EPYC, Intel Xeon).", "r²SCAN relaxation, 128 runs (168 atoms): 111 to 1,016 s each on 16 vCPUs (AMD EPYC, Intel Xeon).", "HSE06 single point, 4 runs (168 atoms): 385 to 671 s each on 16 vCPUs (AMD EPYC, Intel Xeon)."]}